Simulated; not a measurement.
{"formula": "MoS2", "space_group": "R3m", "property": "point defect", "of": {"defect": "interstitial Mo"}, "method": {"name": "DD-RSH-CAM supercell at one k-point, with the atoms relaxed from where r²SCAN+rVV10 left them after a search in PBEsol, and corrected for its size, with r²SCAN+rVV10's changes of energy in a larger supercell of 96 atoms", "program": "VASP 6.6.1, with our DFT code for the band gap and the permittivities, and pydefect 0.10.1 for the correction", "known_error": "This sort of defect wasn't checked systematically, but donors' levels deeper than 0.1 eV were 0.4 eV from measured ones on average, and anion vacancies' 0.2 eV; those tests had no larger supercell and no relaxation in the hybrid."}, "notes": ["Charges from +4 to −4 were calculated, in a supercell of 48 atoms whose images lie 9.6 Å apart. There, at one mean-value k-point, away from Γ, VASP relaxed 40 defect structures with PBEsol, and then, with r²SCAN+rVV10, the best at each charge that the defect held. A relaxation stops, often at its first step in the second functional, once it is predicted to gain under 4 meV more in the first or 8 meV in the second, and that gain is counted. One that runs out of steps may have up to 50 meV left. The size correction (after Kumagai and Oba) uses a static permittivity of 5.9 to 15.0 by axis.", "Where Mo has a partly filled d or f shell, its levels are less sure, since its starting structures and spins are r²SCAN's, and a hybrid too can misplace such a shell.", "Each charge's spin was chosen in PBEsol, at a k-point that splits degenerate levels, so a higher one may be the true one. Only its likeliest places were calculated, so a lower one may have been missed. Only the nearest neighbours are listed, so longer bonds may be left out."], "caution": "Some of these results are doubtful; see the notes after them.", "structure": {"cell": {"a": 3.175, "c": 18.582}, "sites": [["Mo", "3a", 0, 0, 0], ["S", "3a", 0, 0, 0.2497], ["S", "3a", 0, 0, 0.417]], "relaxed_in": "r²SCAN+rVV10", "starting_structure": "a measured one from the Crystallography Open Database"}, "values": {"host_band_gap_eV": 1.34, "stable_charges": [2, 1, 0], "transition_levels": [{"charges": "+2/+1", "above_valence_band_eV": 0.46, "below_conduction_band_eV": 0.88}, {"charges": "+1/0", "above_valence_band_eV": 1.19, "below_conduction_band_eV": 0.15}], "capture_of_a_carrier": {"charge_before": 2, "captures": "electron", "zero_phonon_line_eV": 0.88, "relaxation_energy_eV": 0.05, "mean_phonon_energy_meV": null, "huang_rhys_factor": null, "classical_barrier_to_nonradiative_capture_eV": null, "emission_peak_if_radiative_eV": 0.83, "emission_width_at_300_K_eV": 0.11}}, "ground_state": {"method": "r²SCAN+rVV10", "program": "our DFT code", "energy_above_hull_meV_per_atom": 0, "magnetic_order": "none"}, "notes_on_the_results": {"notes": ["VASP then relaxed the perfect cell and nine of the defect's structures in DD-RSH-CAM, on the same lattice but without dispersion forces. The perfect cell's atoms moved by up to 0.02 Å, which gained 0.19 eV, and the defect's structures were given the same moves beforehand. The valence-band top is the perfect cell's highest level, moved by r²SCAN's step from its k-point to the true top. The gap of 1.34 eV is DD-RSH-CAM's by our DFT code on r²SCAN's structure, less the 0.11 eV by which relaxing narrowed it at the cell's k-point. DD-RSH-CAM's share of exact exchange falls from 100% at short range to 8% at long range, which is the inverse of the crystal's electronic permittivity, and is half way between at 0.3 Å. Where a band edge is made of d levels whose shell isn't full, DD-RSH-CAM's gap can be far too wide: by 1 to 3 eV in the monoxides from MnO to NiO (Liu et al., 2020, J. Phys.: Condens. Matter 32, 015502). In our tests it is 0.7 eV too wide in TiO₂, whose shell is empty, and in LiCoO₂, whose cobalt has no moment, it is 6.5 eV where HSE06 gives 4.2.", "With r²SCAN+rVV10, VASP also relaxed the states that are stable or nearly so in a larger supercell, of 96 atoms whose images lie 12.7 Å apart, and corrected them likewise. That changed their energies by −0.05 eV at +2, +0.07 eV at +1, +0.21 eV at 0, +0.18 eV at −1 and +0.14 eV at −2. DD-RSH-CAM wasn't run in that cell, and its energies at those charges are given the same changes. A still larger cell might move a level by up to as much again, either way.", "As the Fermi level rises through the gap, the defect's charge goes from +2 to +1, then 0. (+2/+1) lies 0.46 eV above the valence-band top and 0.88 eV below the conduction-band bottom. (+1/0) lies 1.19 eV above the valence-band top and 0.15 eV below the conduction-band bottom. No negative state was found to be stable in the gap (though the crossing (0/−2) lies only 0.17 eV inside the conduction band).", "Counting from the valence-band top, the study from r²SCAN+rVV10's energies, in HSE06's gap of 1.4 eV, has (+2/+1) at 0.41 eV; (+1/0) at 1.07 eV. That puts (+2/+1) 1.01 eV and (+1/0) 0.35 eV below HSE06's conduction-band bottom.", "At a charge of +2, it has 6 S at 2.34 to 2.51 Å. At a charge of +1, with one unpaired electron and 68% of the atoms' spin on one Mo, it has 6 S at 2.35 to 2.49 Å. At a charge of 0, it has 6 S at 2.32 to 2.53 Å and 1 Mo at 2.82 Å.", "The defect's own relaxation in DD-RSH-CAM gained 0.01 eV at +4, 0.01 eV at +3, 0.01 eV at +2, 0.01 eV at +1, 0.02 eV at 0, 0.03 eV at −2, 0.02 eV at −3 and 0.02 eV at −4.", "At a charge of +2 the defect can capture an electron from the conduction-band bottom, which frees 0.88 eV. The atoms then move, by 1.0 amu^½ Å in mass-weighted distance, and give 0.05 eV to phonons, so the emission peaks at 0.83 eV. They relax too little within the cell for the phonons' energy to be told from noise, but by a classical estimate the band is 0.11 eV wide at half its height at 300 K. As it came, that energy is 31 meV, for a Huang–Rhys factor of 1.5, which is only for information. The two states' parabolas cross 3.8 eV up, which is the classical barrier to capture without light. Any error in DD-RSH-CAM's gap passes into these energies. With so little relaxation the barrier can't be told from noise either. This hybrid's light wasn't checked against measurement.", "These further numbers aren't settled. A state at a charge of −1 isn't counted, since a carrier is held only weakly or loosely, and a distortion that wasn't calculated might trap it. If it is counted, then by DD-RSH-CAM's own states, at +4, +3, +2, +1, 0, −1, −2, −3 and −4, the uncounted state at a charge of −1 misses being stable by 0.00 eV. The energy of so spread an electron depends on the cell. At its one k-point, the perfect crystal's lowest empty level lies 0.24 eV above the conduction-band bottom, and the electron gains up to 0.17 eV by exchange with itself.", "The remaining notes are on the crystal's structure and ground state.", "At its size, the gap in r²SCAN+rVV10 is typically 20 to 40% too narrow, by our tests, and can be under half the real one."]}, "run_times": {"this_property": ["Our DFT code, r²SCAN DFPT permittivity and Born charges with their ground state (3 atoms, 338 k-points, further k-points of its own for the field's response): 11 s on 4 vCPUs (AMD EPYC).", "Our DFT code, RPA@r²SCAN dielectric matrix at one q-point with its ground state (3 atoms, 16 k-points, 485 empty bands, 150 eV screening cutoff): 4 s on 4 vCPUs (AMD EPYC).", "Our DFT code, DD-RSH-CAM single point (3 atoms, 432 k-points): 14 s on 16 vCPUs (AMD EPYC).", "Our DFT code, DD-RSH-CAM's screened stand-in single point with band energies (3 atoms, 432 k-points, bands at 3 k-points): 30 s on 16 vCPUs (AMD EPYC).", "Our DFT code, r²SCAN single point, 2 runs (3 atoms): 2 s (196 k-points) and 3 s (722 k-points) on 4 vCPUs (AMD EPYC).", "Our DFT code, r²SCAN single point with band energies, 3 runs (3 atoms): from 6 s (196 k-points, bands at 38 k-points) to 9 s (196 k-points, bands at 151 k-points) on 4 vCPUs (AMD EPYC), summing to 23 s.", "Our DFT code, HSE06 single point with band energies (3 atoms, 432 k-points, bands at 2 k-points): 18 s on 16 vCPUs (AMD EPYC).", "Our DFT code, r²SCAN DFPT Γ-point phonons, permittivity and Born charges with their ground state (3 atoms, 338 k-points, further k-points of its own for the field's response): 28 s on 4 vCPUs (AMD EPYC).", "pydefect, finite-size charge corrections, 55 runs: 2 to 5 s each on 4 vCPUs, summing to 2.1 min.", "Its runs, timed or not, include those on the perfect crystal, and the semilocal search for the defect's structures."]}}